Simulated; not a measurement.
{"formula": "Pb5SnBr12", "space_group": "C2/m", "property": "lattice thermal conductivity", "of": {"temperature_K": 300}, "method": {"name": "harmonic phonons by finite displacements in r²SCAN+rVV10", "program": "Our DFT code for the forces and phonopy 4.13 for the interpolation, with our own scripts for the force constants and sums", "known_error": "In our tests of r²SCAN, 11 of 136 crystals with a measured structure had an imaginary mode, and in 7 crystals whose lowest mode was at 20i to 73i cm⁻¹, VASP's lay within 9 cm⁻¹ of it."}, "notes": ["The vibrations are calculated without spin–orbit coupling, which can shift them with such heavy atoms.", "The remaining notes are on the crystal's structure and ground state.", "Without spin–orbit coupling, the gap in r²SCAN+rVV10 of a halide of Tl or Pb is typically about 10% too narrow.", "With spin–orbit coupling a gap in r²SCAN+rVV10 is usually too narrow, so it needn't be nearer the real one than the gap without."], "caution": "Some of these results are doubtful; see the notes after them.", "structure": {"cell": {"a": 7.614, "b": 13.187, "c": 12.764, "beta": 101.47}, "sites": [["Pb", "2a", 0, 0, 0], ["Pb", "4g", 0, 0.3332, 0], ["Pb", "4h", 0, 0.1667, 0.5], ["Sn", "2d", 0, 0.5, 0.5], ["Br", "4i", 0.2151, 0, 0.632], ["Br", "4i", 0.378, 0, 0.1333], ["Br", "8j", 0.2084, 0.3356, 0.632], ["Br", "8j", 0.1221, 0.1666, 0.8659]], "relaxed_in": "r²SCAN+rVV10", "starting_structure": "a calculated one from the Alexandria database"}, "values": {"conductivity_W_per_m_K": null}, "ground_state": {"method": "r²SCAN+rVV10", "program": "our DFT code", "energy_above_hull_meV_per_atom": 42, "magnetic_order": "none"}, "notes_on_the_results": {"notes": ["No conductivity was calculated, since the Boltzmann equation needs every phonon to be real.", "There are imaginary modes at 6 of the 6 wavevectors that were calculated. The lowest calculated mode is 31i cm⁻¹ at Γ. It has 94% of its kinetic energy on Br. Br moves furthest. So the crystal would distort at 0 K, unless zero-point motion prevents it. Heat can make such a structure stable, which harmonic phonons can't show."]}, "run_times": {"this_property": ["Our DFT code, r²SCAN+rVV10 single point, 142 runs: from 12 s (18 atoms, 4×4×4 k-mesh) to 1.7 min (36 atoms, 32 k-points) on 16 vCPUs, summing to 1.8 h.", "Our DFT code, r²SCAN DFPT permittivity and Born charges with their ground state (18 atoms, 24 k-points, further k-points of its own for the field's response): 51 s on 16 vCPUs (Intel Xeon).", "phonopy, phonon spectrum and thermal properties from given force constants (18 atoms): 12 s on 4 vCPUs (Intel Xeon).", "phonopy, phonon density of states from given force constants (18 atoms): 3 s on 4 vCPUs (Intel Xeon).", "Together these used 30 vCPU-hours."]}}